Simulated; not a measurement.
{"formula": "LiAcNbN3", "space_group": "C2/c", "property": "orbital make-up of the electronic states", "method": {"name": "r²SCAN, with Löwdin's projections of the states", "program": "our DFT code", "known_error": "In our tests on 61 crystals, our DFT code and VASP agreed within 0.05 eV on a centre and 1 point on a share nine times in ten, but another choice of orbitals often changes a share by 10 to 60% of itself, and typically moves a centre by 0.1 eV, or by 0.3 for an early metal's d and 0.7 for a metal's p."}, "notes": ["Our DFT code projects the states on free atoms' orbitals, made orthogonal by Löwdin's method, and our own script averages over energy, so counts and shares are approximate.", "A shell's centre is the mean energy of the middle 80% of its filled states, over all its element's atoms, and its marks are the means around their 10% and 90% points. Its count includes its share of the bonds, so a formally empty shell has one too.", "What a shell has below the lowest energy that is counted, as in the 2s bands of N, O and F, is left out, so its count can be short.", "Energies are from the valence-band top, and states are counted down to −12 eV. A shell may have gaps between its marks, so its centre is a mean and needn't be a level. Weight in a distant band can pull a mark far out, and the centre too.", "The shares of the highest filled and the lowest empty state are means over any states that are degenerate with them. Those within 0.3 eV can differ, since a flatter band nearby can outweigh that state.", "The rest of the states lies in shells that aren't named, such as most elements' outer s, or in no orbital, as between the atoms. Most metals' empty p shells aren't projected on, so their neighbours' counts and shares take in part of that weight.", "The d shell of Ac is wide enough to take in part of the neighbours' states, so its weight in the filled states can be too high.", "The f shell of Ac is empty in the free atom, so its count is mixed in from other states, and its weight in the filled states depends much on the projection.", "r²SCAN puts the empty f levels of Ac too low, so their share of the lowest empty states can be too high.", "The values leave out spin–orbit coupling.", "The remaining notes are on the crystal's structure and ground state.", "The gap in r²SCAN is typically 20 to 30% too narrow, by our tests."], "structure": {"cell": {"a": 5.565, "b": 11.015, "c": 5.58, "beta": 101.43}, "sites": [["Li", "4e", 0, 0.063, 0.25], ["Ac", "4e", 0, 0.7644, 0.25], ["Nb", "4e", 0, 0.4502, 0.25], ["N", "4e", 0, 0.2704, 0.25], ["N", "8f", 0.2294, 0.4504, 0.9877]], "relaxed_in": "r²SCAN", "starting_structure": "a calculated one from the Alexandria database"}, "values": {"filled_shells": {"Ac 6d": {"electrons_per_atom": 1.3, "centre_eV": -2.55, "lower_mark_eV": -4.1, "upper_mark_eV": -1.0}, "Ac 5f": {"electrons_per_atom": 0.4, "centre_eV": -1.97, "lower_mark_eV": -4.4, "upper_mark_eV": -0.6}, "Nb 4d": {"electrons_per_atom": 2.9, "centre_eV": -3.39, "lower_mark_eV": -4.4, "upper_mark_eV": -1.9}, "N 2p": {"electrons_per_atom": 4.1, "centre_eV": -2.25, "lower_mark_eV": -4.0, "upper_mark_eV": -0.6}}, "shares_within_0.3_eV_of_the_valence_band_top_percent": {"N 2p": 90, "Ac 5f": 2, "Ac 6d": 2, "Nb 4d": 2, "the rest": 5}, "shares_within_0.3_eV_of_the_conduction_band_bottom_percent": {"Ac 6d": 53, "Nb 4d": 27, "N 2p": 13, "Ac 5f": 3, "the rest": 5}, "shares_of_the_highest_filled_state_percent": {"N 2p": 90, "Ac 5f": 6, "Ac 6d": 1, "the rest": 3}, "shares_of_the_lowest_empty_state_percent": {"Ac 6d": 81, "Nb 4d": 7, "N 2p": 5, "Ac 5f": 1, "the rest": 6}}, "ground_state": {"method": "r²SCAN", "program": "our DFT code", "energy_above_hull_meV_per_atom": 9, "magnetic_order": "none"}, "run_times": {"this_property": ["Our DFT code, r²SCAN single point with density of states (12 atoms, 5×5×5 k-mesh, 1,440-point k-mesh for the density of states): 41 s on 16 vCPUs (Intel Xeon)."]}}